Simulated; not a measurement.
{"formula": "MoNi2Rh", "space_group": "Pmm2", "property": "electric field gradients and quadrupole couplings", "method": {"name": "r²SCAN", "program": "our DFT code", "known_error": "In our tests on 74 crystals, 83 quadrupole couplings of various elements lay typically 10% from the measured ones, and within 25% four times in five, though small ones can be far off."}, "notes": ["The gradients are for atoms at rest. Vzz is the tensor's principal value of largest size. A coupling is the size of eQVzz/h, for the isotope's tabulated quadrupole moment Q (Stone, IAEA, INDC(NDS)-0833, 2021). A site's number counts its element's sites in the structure's order."], "caution": "Some of these results are doubtful; see the notes after them.", "values": {"sites": {"Mo1": {"Vzz_1e21_V_per_m2": -5.01, "asymmetry": 0.06, "Vzz_axis": "along a", "isotope": "95Mo", "quadrupole_coupling_size_MHz": 2.66, "highest_NQR_line_MHz": 0.799}, "Mo2": {"Vzz_1e21_V_per_m2": -4.84, "asymmetry": 0.05, "Vzz_axis": "along c", "isotope": "95Mo", "quadrupole_coupling_size_MHz": 2.57, "highest_NQR_line_MHz": 0.772}, "Ni1": {"Vzz_1e21_V_per_m2": 2.71, "asymmetry": 0.02, "isotope": "61Ni", "quadrupole_coupling_size_MHz": 10.6, "highest_NQR_line_MHz": 5.3}, "Ni2": {"Vzz_1e21_V_per_m2": -2.95, "asymmetry": 0.37, "isotope": "61Ni", "quadrupole_coupling_size_MHz": 11.5, "highest_NQR_line_MHz": 5.9}, "Ni3": {"Vzz_1e21_V_per_m2": 1.19, "asymmetry": 0.34, "isotope": "61Ni", "quadrupole_coupling_size_MHz": 4.65, "highest_NQR_line_MHz": 2.37}, "Rh": {"Vzz_1e21_V_per_m2": -2.41, "asymmetry": 0.58}}}, "structure": {"cell": {"a": 4.197, "b": 5.249, "c": 4.542}, "sites": [["Mo", "1a", 0, 0, 0], ["Mo", "1d", 0.5, 0.5, 0.3117], ["Ni", "1b", 0, 0.5, 0.9973], ["Ni", "1c", 0.5, 0, 0.3227], ["Ni", "2g", 0, 0.2472, 0.4806], ["Rh", "2h", 0.5, 0.2511, 0.8162]], "relaxed_in": "r²SCAN", "starting_structure": "a calculated one, made by putting other elements into a structure from the Materials Project or the Crystallography Open Database and relaxing it with the learned potential PET-OMat"}, "ground_state": {"method": "r²SCAN", "program": "our DFT code", "energy_above_hull_meV_per_atom": 32, "magnetic_order": "none"}, "notes_on_the_results": {"notes": ["By Löwdin's projections, Mo1's d orbitals hold 5.30 electrons, and dxy + dx²−y² − (dxz + dyz)/2 − dz² is −0.03, with z along the axis of Vzz; Mo2's d orbitals hold 5.33 electrons, and dxy + dx²−y² − (dxz + dyz)/2 − dz² is −0.02, with z along the axis of Vzz. These counts move charge from anions to cations, so they compare only between sites with like neighbours, and to about 0.03 electron. A positive imbalance makes Vzz more positive, but uneven p orbitals, which aren't counted, often outweigh it.", "The gradient at Ni1, Ni2 and Ni3 is less sure than the known error says. In our repeats of gradients over 0.3 × 10²¹ V/m² that passed our other checks, our DFT code's and VASP's sizes differed by over a quarter at 17 of 48 sites of Ni and 12 of 44 of Ir, against 4% of all others.", "At Ni1, Ni2, Ni3 and Rh, a coarser mesh of k-points may change the gradient by up to a quarter, or by 0.04 × 10²¹ V/m² where it is small.", "The remaining notes are on the crystal's structure and ground state.", "The crystal lies 32 meV per atom above another structure of this formula, one built by analogy with a form of MoNi₂Ir, in space group Pnma."]}, "run_times": {"this_property": ["Our DFT code, r²SCAN single point with electric field gradients, 2 runs (8 atoms): 30 s (1,848 k-points) and 61 s (3,900 k-points) on 16 vCPUs (AMD EPYC).", "Our DFT code, r²SCAN single point (8 atoms, 864 k-points): 1.8 min on 4 vCPUs (AMD EPYC).", "Together these used 31 vCPU-minutes."]}}